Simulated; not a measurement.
{"formula": "Ni5GeO4(BO3)2", "space_group": "Pmc2_1", "property": "effective masses", "method": {"name": "r²SCAN+U without spin–orbit coupling or phonons, as the bare bands' conductivity masses, averaged over each edge's carriers at 300 K", "program": "The DFT code and BoltzTraP2 26.3.1"}, "notes": ["A carrier's mass is the harmonic mean over directions.", "The distance to the next band is the least at one k-point, among the states within 0.1 eV of the edge.", "A density-of-states mass is that of one band with both spins which would hold as many carriers.", "The moments are held in their order, which a real crystal may have lost at 300 K. Another order, even of nearly the same energy, can halve or double a heavy mass.", "Values are capped at 50 mₑ. A heavier mass is only rough, and the interpolation's noise can make it far too light.", "These masses can depend strongly on the U, and with the same U two codes differed by a quarter in one of our tests. Real carriers in such a crystal may hop as small polarons, which are left out.", "The remaining notes are on the crystal's structure and ground state.", "In our tests on oxides of divalent Mn or Ni, the gap in r²SCAN with a U was mostly too narrow, by up to 1.8 eV.", "r²SCAN+U can choose the wrong magnetic order, or give one to a crystal that really has none."], "caution": "Some of these results are doubtful; see the notes after them.", "values": {"electron_mass_mₑ": 0.54, "electron_masses_by_direction_mₑ": {"along a": 0.37, "along c": 0.49, "along b": 1.3}, "electron_density_of_states_mass_mₑ": 0.42, "effective_density_of_conduction_states_at_300_K_per_cm3": 6.8e+18, "conduction_bottom_at": "Γ", "distance_to_the_next_conduction_band_of_its_spin_eV": 0.68, "distance_to_the_conduction_bottom_of_the_other_spin_eV": 0.04, "hole_mass_mₑ": 3.2, "hole_masses_by_direction_mₑ": {"along a": 1.1, "along c": "over 50", "along b": "over 50"}, "hole_density_of_states_mass_mₑ": 5.5, "effective_density_of_valence_states_at_300_K_per_cm3": 3.3e+20, "valence_top_at": "Γ", "distance_to_the_next_valence_band_of_its_spin_eV": 0.0, "distance_to_the_valence_top_of_the_other_spin_eV": 0.7}, "structure": {"cell": {"a": 2.96, "b": 9.333, "c": 12.108}, "sites": [["Ni", "2a", 0, 0.2387, 0], ["Ni", "2a", 0, 0.2444, 0.2863], ["Ni", "2a", 0, 0.2414, 0.5656], ["Ni", "2b", 0.5, 0.0156, 0.3988], ["Ni", "2b", 0.5, 0.2343, 0.7875], ["Ge", "2b", 0.5, 0.4924, 0.1686], ["B", "2b", 0.5, 0.0268, 0.1446], ["B", "2b", 0.5, 0.4888, 0.422], ["O", "2a", 0, 0.1332, 0.859], ["O", "2a", 0, 0.152, 0.4275], ["O", "2a", 0, 0.3682, 0.1403], ["O", "2a", 0, 0.3789, 0.7019], ["O", "2b", 0.5, 0.0992, 0.0464], ["O", "2b", 0.5, 0.1046, 0.2408], ["O", "2b", 0.5, 0.1226, 0.6444], ["O", "2b", 0.5, 0.3668, 0.9236], ["O", "2b", 0.5, 0.4125, 0.3218], ["O", "2b", 0.5, 0.4145, 0.5227]], "relaxed_in": "r²SCAN+U (U = 2.4 eV on Ni)", "starting_structure": "a calculated one from the Materials Project"}, "ground_state": {"method": "r²SCAN+U", "program": "dft", "energy_above_hull_meV_per_atom": 48, "magnetic_order": "ferrimagnetic", "kind_of_order_is_decided_in_this_method": false}, "notes_on_the_results": {"notes": ["Holes, whose edge lies at Γ: 1.08 mₑ along a, 370 along c and 1200 along b, with a harmonic mean of 3.24. Their density-of-states mass, that of one band with both spins which would hold as many carriers as all their valleys do, is 5.54 mₑ. At the edge's own wavevector, the next band of its spin lies 0.01 eV lower. Among the states within 0.1 eV of the edge, that vertical distance falls to zero. The other spin's edge lies about 0.70 eV lower.", "The gap of these bands, 0.84 eV, is well under HSE06's, 1.82, but HSE06 can overstate the gaps of such compounds, so either may be the nearer.", "The remaining notes are on the crystal's structure and ground state.", "The magnetic order is undecided, since the lowest states are too close to rank with confidence."], "on_the_method": {"known_error": "We have no test on magnets or on bands as narrow as its holes', whose masses depend strongly on the functional and the U, and whose real carriers often hop as small polarons."}}, "run_times": {"this_property": ["r²SCAN+U single point with band energies, 7 runs (36 atoms, 112 k-points, spin-polarised): from 78 s (bands at 74 k-points) to 4.0 min (bands at 160 k-points) on 16 vCPUs (AMD EPYC), summing to 18 min.", "BoltzTraP2, band interpolation and Boltzmann transport (36 atoms, 6 bands, 229 irreducible k-points): 4 s on 4 vCPUs (AMD EPYC).", "Together these used 4.8 vCPU-hours."]}}